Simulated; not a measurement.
{"material": "amorphous SiO₂/largely crystalline HfO₂ with an oxide layer of Mg, at 3.6×10¹⁴ cations/cm²", "family": "thinner and thicker dipole layers between amorphous silica and largely crystalline hafnia", "design": {"dopant": "Mg", "codopant": null, "share": 50, "cations": 4}, "added_cations_1e14_per_cm2": {"Mg": 3.63}, "method": "Learned potentials made this structure. NEP89 quenched the two films, and PET-MAD relaxed them, and then, with every mass set to 25 u, melted the middle of the stack at 5000 K, held it at 3200 K for 4.5 ps, cooled it to 1400 K in 9 ps and then to 100 K, and relaxed it. r²SCAN at 500 eV (PAW, Γ point, dipole correction) then relaxed it for up to 12 steps, towards 0.12 eV/Å. Atoms tagged 0 stayed where the potentials put them, and those tagged 2 moved as one body. The undoped stacks' and crystalline oxides' values were calculated beforehand in the DFT code, with the same PAW files. A threshold shift is the vacuum step of a blank, which is the same stack with a layer of HfO₂, less this stack's. The blank's layer has as many cations as this one. What HSE06 adds to the blank is taken from a blank with eight. No cell was tested for whether bonds still join the silica to the hafnia.", "check_against_measurements": "At this dose the method failed its check. With La, Al and Y, mean shifts from the blank were 0.165 V off, where predicting no shift gives 0.166, though the three came out in the measured order. From the stack with no layer, which wasn't the check's zero, they were 0.05 V off. The measured values were interpolated or scaled from other doses, and the other elements and quantities are unchecked at this one. Measured with Mg alone, in other stacks: −0.2 V (Ritzenthaler et al., ICICDT 2015) and −0.5 V (Sato et al., VLSI Symposium 2008), both at unknown doses.", "limits": "There is no silicon channel, gate metal or fixed charge, and the layer was put at the interface by hand. The potentials have no explicit long-range electrostatics. PET-MAD's energies favour large dipoles more than r²SCAN's do, so it probably exaggerates differences between layers. The slab's free faces can set its gap. The melt's height is fixed by an assumed volume for each oxide, which the added thickness mostly repeats.", "note": "This is one small glass. Its step scatters from glass to glass by 0.6 to 1.2 V, depending on the layer, so only the mean of many is a prediction. A state's shares are as the DFT code divides it among the atoms, and another division would give other shares.", "zero_of_the_shifts": "The blank only adds HfO₂ to HfO₂, which should shift nothing, yet its vacuum step lies 0.21 ± 0.05 V from that of the stack with no layer, for an unknown cause. So the zero of these shifts is unsure by about that much, and those from the blank were mostly more negative than the measured ones.", "threshold_shift_of_all_cells_V": {"mean": -0.235, "standard_error": 0.078, "cells": 127, "mean_from_the_stack_with_no_layer": -0.021}, "r2SCAN": {"vacuum_step_hafnia_less_silica_eV": -1.191, "slab_gap_eV": 4.05, "highest_filled_state_shares": {"Si": 0.0, "O": 0.94, "Hf": 0.04, "Mg": 0.02}, "lowest_empty_state_shares": {"Si": 0.0, "O": 0.42, "Hf": 0.58, "Mg": 0.0}, "threshold_shift_V": -0.395, "largest_force_left_eV_per_angstrom": 1.355, "dopants": {"Mg": {"effective_coordination_number": 4.45, "oxygen_bond_angstrom": 2.001, "share_of_its_oxygens_on_Si": 0.53, "share_of_its_oxygens_on_Hf": 0.6}}, "Si_O_Si_bridges": 42, "oxygens_on_one_Si": 12, "O_O_bonds": 0}, "structure_from_the_learned_potentials": {"cell_angstrom": [10.5, 10.5, 27.0], "elements": "Si Si Si Si O Si O O O O O O O O Si O Si O O O O Si Si O Si O Si Si O Si O Si O O Si O O Si Si O Si O O O Si O Si O O O O O O O O Si O O O Si O O O O O O Si O O O Si O O O O Hf Hf Hf O O Hf O Hf O Hf O O Hf O O Hf Hf O O Hf Hf O O Hf Hf O O O O Hf O O Hf O Hf O O Hf O O O O O O O Hf O O O O Hf Hf O O O O O Hf Hf O O O O O O O O Hf Hf Mg Mg O O Mg O O Mg", "tags": "10110101010010101001100110010000001010010001110011011111001011010101111012222222211112211112212111111122111221212121221211121121221112221212222211111111", "positions_angstrom": [[4.737, 9.902, 12.009], [0.029, 0.477, 6.087], [6.909, 1.553, 12.996], [3.722, 3.309, 11.367], [0.359, 4.674, 5.447], [9.636, 3.435, 10.832], [9.82, 3.483, 7.469], [10.312, 1.915, 10.738], [0.684, 6.24, 7.657], [5.369, 8.422, 12.367], [0.181, 1.954, 5.435], [3.672, 9.9, 7.739], [0.24, 7.007, 10.055], [10.15, 7.222, 5.458], [4.562, 3.899, 9.319], [7.643, 7.976, 5.536], [10.399, 5.845, 9.032], [6.54, 6.491, 7.334], [8.519, 3.264, 5.167], [4.317, 9.946, 10.428], [4.035, 7.874, 14.556], [5.299, 6.483, 8.346], [2.772, 0.63, 7.137], [2.999, 3.956, 9.99], [9.192, 0.629, 11.194], [7.267, 3.893, 7.389], [9.726, 9.904, 8.607], [5.258, 4.436, 13.425], [4.418, 3.445, 7.838], [9.18, 8.419, 5.963], [9.658, 9.838, 5.287], [4.358, 3.107, 6.268], [4.987, 6.878, 5.256], [2.139, 1.494, 8.365], [9.76, 4.837, 13.759], [1.559, 10.446, 6.295], [3.517, 10.229, 13.015], [0.732, 6.16, 6.027], [6.57, 6.749, 5.746], [5.188, 7.982, 8.946], [3.713, 6.039, 5.918], [9.44, 8.628, 7.582], [3.912, 6.239, 7.522], [6.24, 3.079, 13.291], [3.949, 9.037, 9.122], [5.812, 5.973, 13.57], [8.556, 4.02, 8.344], [9.779, 0.637, 7.531], [5.798, 0.6, 12.319], [8.456, 4.23, 14.564], [2.232, 6.563, 5.525], [0.228, 4.348, 9.846], [5.392, 5.282, 9.43], [1.479, 8.424, 11.795], [8.357, 3.36, 9.808], [1.274, 8.296, 10.25], [7.074, 5.351, 5.096], [8.817, 5.601, 8.667], [9.664, 4.11, 12.259], [9.993, 3.36, 5.858], [0.535, 7.884, 17.617], [2.681, 2.471, 12.208], [3.708, 4.437, 5.57], [0.549, 9.545, 9.452], [3.584, 1.677, 6.179], [4.327, 4.58, 12.113], [7.146, 3.866, 5.764], [4.991, 2.775, 10.436], [2.658, 8.106, 9.429], [8.711, 10.45, 9.776], [5.452, 7.59, 13.784], [5.812, 2.971, 5.534], [0.728, 0.243, 18.185], [0.717, 6.684, 21.852], [7.721, 6.683, 21.844], [4.22, 0.064, 20.374], [5.97, 2.729, 21.474], [7.72, 0.066, 20.375], [5.97, 4.2, 20.082], [9.472, 6.728, 19.889], [9.469, 2.729, 21.481], [0.374, 2.56, 17.065], [2.41, 1.212, 17.431], [8.038, 2.664, 17.322], [2.75, 9.444, 14.646], [5.971, 6.727, 19.889], [9.47, 4.2, 20.09], [4.214, 4.597, 16.517], [0.639, 5.433, 18.356], [2.491, 5.917, 16.43], [7.363, 9.697, 15.809], [7.72, 5.314, 20.371], [7.716, 3.877, 21.902], [9.904, 6.401, 13.589], [0.72, 5.316, 20.377], [7.639, 4.388, 16.376], [5.836, 0.225, 16.261], [7.792, 8.036, 17.242], [0.934, 4.464, 16.662], [1.947, 2.524, 14.096], [6.663, 8.29, 14.645], [8.104, 1.679, 11.861], [2.466, 1.48, 19.892], [2.469, 9.452, 20.09], [9.445, 1.304, 17.731], [0.391, 1.683, 13.725], [2.562, 1.027, 15.388], [0.718, 0.067, 20.377], [5.972, 1.477, 19.891], [6.034, 6.976, 17.813], [2.466, 6.731, 19.893], [2.734, 3.248, 16.915], [4.22, 5.315, 20.373], [4.146, 4.061, 14.565], [4.222, 6.681, 21.847], [4.493, 8.146, 17.806], [9.469, 9.451, 20.085], [4.221, 3.874, 21.9], [4.177, 0.786, 18.221], [5.971, 9.449, 20.085], [6.052, 1.493, 17.743], [7.68, 0.263, 18.245], [0.718, 4.231, 14.543], [0.719, 1.434, 21.852], [6.017, 5.719, 16.23], [9.419, 6.796, 17.836], [2.47, 2.728, 21.477], [2.483, 9.319, 16.718], [7.718, 9.125, 21.902], [0.717, 9.126, 21.902], [7.68, 5.524, 18.256], [4.321, 5.609, 18.291], [2.634, 7.432, 17.771], [2.468, 7.979, 21.478], [4.22, 9.124, 21.901], [0.72, 3.877, 21.904], [9.334, 10.453, 16.121], [7.72, 1.434, 21.851], [5.685, 3.249, 16.865], [4.219, 1.432, 21.846], [2.47, 4.201, 20.088], [9.469, 1.48, 19.895], [5.97, 7.977, 21.474], [9.469, 7.978, 21.475], [0.487, 9.414, 16.504], [1.433, 2.688, 9.531], [0.766, 9.188, 14.532], [9.587, 10.018, 12.276], [9.703, 0.302, 14.088], [9.524, 5.358, 16.471], [7.638, 0.738, 14.239], [0.029, 8.13, 12.971]]}, "structure_after_r2SCAN": {"cell_angstrom": [10.5, 10.5, 27.0], "elements": "Si Si Si Si O Si O O O O O O O O Si O Si O O O O Si Si O Si O Si Si O Si O Si O O Si O O Si Si O Si O O O Si O Si O O O O O O O O Si O O O Si O O O O O O Si O O O Si O O O O Hf Hf Hf O O Hf O Hf O Hf O O Hf O O Hf Hf O O Hf Hf O O Hf Hf O O O O Hf O O Hf O Hf O O Hf O O O O O O O Hf O O O O Hf Hf O O O O O Hf Hf O O O O O O O O Hf Hf Mg Mg O O Mg O O Mg", "tags": "10110101010010101001100110010000001010010001110011011111001011010101111012222222211112211112212111111122111221212121221211121121221112221212222211111111", "positions_angstrom": [[4.777, 10.128, 11.897], [0.029, 0.477, 6.087], [6.92, 1.791, 12.795], [3.711, 3.45, 11.44], [0.359, 4.674, 5.447], [9.574, 3.439, 10.812], [9.82, 3.483, 7.469], [10.322, 1.945, 10.645], [0.684, 6.24, 7.657], [5.538, 8.69, 12.134], [0.181, 1.954, 5.435], [3.672, 9.9, 7.739], [0.274, 7.029, 10.085], [10.15, 7.222, 5.458], [4.517, 3.897, 9.327], [7.643, 7.976, 5.536], [10.394, 5.87, 9.042], [6.54, 6.491, 7.334], [8.519, 3.264, 5.167], [4.327, 10.112, 10.33], [3.917, 7.707, 13.948], [5.299, 6.483, 8.346], [2.772, 0.63, 7.137], [2.946, 3.987, 10.014], [9.164, 0.707, 11.045], [7.267, 3.893, 7.389], [9.726, 9.904, 8.607], [5.485, 4.726, 13.182], [4.418, 3.445, 7.838], [9.18, 8.419, 5.963], [9.658, 9.838, 5.287], [4.358, 3.107, 6.268], [4.987, 6.878, 5.256], [2.139, 1.494, 8.365], [9.571, 5.003, 13.638], [1.559, 10.446, 6.295], [3.512, 10.335, 12.912], [0.732, 6.16, 6.027], [6.57, 6.749, 5.746], [5.163, 7.982, 8.956], [3.713, 6.039, 5.918], [9.44, 8.628, 7.582], [3.912, 6.239, 7.522], [6.407, 3.347, 13.01], [3.964, 9.082, 9.124], [6.119, 6.24, 13.23], [8.556, 4.02, 8.344], [9.779, 0.637, 7.531], [5.746, 0.879, 12.191], [8.26, 4.578, 14.529], [2.232, 6.563, 5.525], [0.194, 4.376, 9.854], [5.38, 5.27, 9.412], [1.454, 8.46, 11.934], [8.314, 3.366, 9.78], [1.288, 8.329, 10.337], [7.074, 5.351, 5.096], [8.817, 5.601, 8.667], [9.492, 4.166, 12.213], [9.993, 3.36, 5.858], [0.376, 8.518, 17.507], [2.791, 2.711, 12.49], [3.708, 4.437, 5.57], [0.487, 9.554, 9.566], [3.584, 1.677, 6.179], [4.398, 4.799, 11.986], [7.146, 3.866, 5.764], [4.931, 2.81, 10.479], [2.674, 8.181, 9.544], [8.642, 10.493, 9.671], [5.498, 7.766, 13.495], [5.812, 2.971, 5.534], [0.666, 0.701, 18.022], [0.591, 7.234, 21.708], [7.594, 7.233, 21.7], [4.094, 0.615, 20.23], [5.843, 3.279, 21.33], [7.594, 0.617, 20.232], [5.843, 4.75, 19.938], [9.346, 7.278, 19.745], [9.343, 3.279, 21.337], [0.354, 3.165, 17.408], [2.183, 1.939, 17.436], [7.987, 3.11, 17.095], [2.413, 9.086, 14.007], [5.845, 7.277, 19.745], [9.344, 4.75, 19.946], [4.13, 5.053, 16.241], [0.706, 6.107, 18.157], [2.35, 6.168, 16.125], [7.272, 10.08, 15.617], [7.594, 5.864, 20.227], [7.59, 4.427, 21.758], [9.728, 6.545, 13.357], [0.594, 5.866, 20.233], [7.478, 4.884, 16.318], [5.835, 0.677, 16.136], [7.603, 8.536, 17.112], [0.749, 4.933, 16.485], [1.76, 2.65, 14.221], [6.46, 8.631, 14.543], [8.127, 1.805, 11.682], [2.34, 2.03, 19.748], [2.342, 10.003, 19.946], [9.318, 1.724, 17.58], [0.252, 1.899, 13.532], [1.917, 1.042, 15.592], [0.592, 0.617, 20.233], [5.845, 2.027, 19.747], [5.822, 7.485, 17.682], [2.34, 7.281, 19.749], [2.525, 3.598, 16.242], [4.093, 5.865, 20.229], [4.538, 4.436, 14.442], [4.095, 7.232, 21.703], [4.235, 8.55, 17.751], [9.342, 10.001, 19.941], [4.094, 4.424, 21.756], [4.032, 1.321, 18.06], [5.844, 9.999, 19.941], [5.922, 1.953, 17.619], [7.587, 0.785, 18.169], [0.454, 4.406, 14.469], [0.593, 1.984, 21.708], [5.857, 6.223, 16.079], [9.295, 7.404, 17.673], [2.343, 3.279, 21.333], [2.407, 8.879, 15.973], [7.592, 9.675, 21.758], [0.59, 9.677, 21.759], [7.549, 6.049, 18.12], [4.1, 6.041, 18.1], [2.396, 7.659, 17.561], [2.342, 8.529, 21.334], [4.094, 9.674, 21.757], [0.594, 4.427, 21.76], [9.256, 10.872, 16.015], [7.594, 1.984, 21.707], [5.539, 3.769, 16.936], [4.093, 1.982, 21.702], [2.344, 4.751, 19.944], [9.343, 2.03, 19.751], [5.844, 8.527, 21.33], [9.342, 8.528, 21.331], [0.67, 9.982, 16.239], [1.399, 2.742, 9.452], [0.371, 9.351, 14.282], [9.472, 10.085, 12.123], [9.64, 0.459, 13.916], [9.395, 5.875, 16.369], [7.611, 0.963, 14.035], [-0.35, 8.309, 12.775]]}, "run_times": ["melt and quench of 2 cells with the learned potential PET-MAD, 64 runs (152 atoms): 2,771 to 5,399 s each on 4 vCPUs (AMD EPYC, Intel Xeon).", "r²SCAN relaxation, 128 runs (152 atoms): 72 to 537 s each on 16 vCPUs (AMD EPYC, Intel Xeon).", "HSE06 single point, 4 runs (152 atoms): 340 to 747 s each on 16 vCPUs (AMD EPYC, Intel Xeon)."]}